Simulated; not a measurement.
{"formula": "Na6AuBr8", "space_group": "I4/mmm", "property": "effective masses", "method": {"name": "r²SCAN+rVV10 without spin–orbit coupling or phonons, as the bare bands' conductivity masses, averaged over each edge's carriers at 300 K", "program": "The DFT code and BoltzTraP2 26.3.1"}, "notes": ["A carrier's mass is the harmonic mean over directions.", "The distance to the next band is the least at one k-point, among the states within 0.1 eV of the edge.", "The masses are averaged over magnetic domains.", "The moments are held in their order, which a real crystal may have lost at 300 K. Another order, even of nearly the same energy, can halve or double a heavy mass.", "Values are capped at 50 mₑ. A heavier mass is only rough, and the interpolation's noise can make it far too light.", "The remaining notes are on the crystal's structure and ground state.", "Without a U, the gap in r²SCAN+rVV10 of a compound with moments on an open d shell can be several times too narrow.", "r²SCAN+rVV10 can choose the wrong magnetic order, or give one to a crystal that really has none."], "caution": "Some of these results are doubtful; see the notes after them.", "structure": {"cell": {"a": 8.216, "c": 11.886}, "sites": [["Na", "4c", 0, 0.5, 0], ["Na", "8f", 0.25, 0.25, 0.25], ["Au", "2a", 0, 0, 0], ["Br", "4d", 0, 0.5, 0.25], ["Br", "4e", 0, 0, 0.2785], ["Br", "8h", 0.2245, 0.2245, 0]], "relaxed_in": "r²SCAN+rVV10", "starting_structure": "a calculated one from the Alexandria database"}, "values": {"electron_mass_mₑ": "over 50", "electron_masses_by_direction_mₑ": {"in the ab plane": 42, "along c": "over 50"}, "electron_density_of_states_mass_mₑ": 16, "effective_density_of_conduction_states_at_300_K_per_cm3": 1.6e+21, "distance_to_the_next_conduction_band_of_its_spin_eV": 2.22, "hole_mass_mₑ": 11, "hole_masses_by_direction_mₑ": {"in the ab plane": 17, "along c": 6.1}, "hole_density_of_states_mass_mₑ": 6.7, "effective_density_of_valence_states_at_300_K_per_cm3": 4.3e+20, "distance_to_the_next_valence_band_of_its_spin_eV": 0.43}, "ground_state": {"method": "r²SCAN+rVV10", "program": "dft", "energy_above_hull_meV_per_atom": 39, "magnetic_order": "antiferromagnetic"}, "notes_on_the_results": {"notes": ["Electrons: 41.5 mₑ in the ab plane and 160 along c, with a harmonic mean of 55. Their density-of-states mass, with all bands and valleys, is 15.8 mₑ. At the edge's own wavevector, the next band of its spin lies 2.90 eV higher. Among the states within 0.1 eV of the edge, that vertical distance falls to about 2.22 eV.", "The gap of these bands, 0.67 eV, is well under HSE06's, 1.45, so their edges may be other states than the real ones, or have other shapes.", "The magnetic cell is twice as large as the crystal's primitive cell. That folds the bands, so the next band can be the same one, brought from another wavevector.", "The remaining notes are on the crystal's structure and ground state.", "The crystal's relaxation began in space group Fm-3m with 15 atoms in the primitive cell, and didn't keep that symmetry."], "on_the_method": {"known_error": "We have no test on magnets or on bands as narrow as its electrons' and holes', whose masses depend strongly on the functional, and whose real carriers often hop as small polarons."}}, "run_times": {"this_property": ["r²SCAN+rVV10 single point with band energies, 5 runs (30 atoms, 72 k-points, spin-polarised): from 14 s (bands at 18 k-points) to 16 min (bands at 320 k-points) on 16 vCPUs, summing to 25 min.", "BoltzTraP2, band interpolation and Boltzmann transport (30 atoms, 6 bands, 84 irreducible k-points): 3 s on 4 vCPUs (AMD EPYC).", "Together these used 6.8 vCPU-hours."]}}